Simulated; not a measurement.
{"material": "ZnO with Mg on 66.7% of the cation sites, as a (0001) film at +1% biaxial strain", "series": ["ZnO with n Mg on cation sites, in a cell of 48 formula units, as a film at +1% strain: the number n changes", "ZnO with 32 Mg on cation sites, in a cell of 48 formula units, as a film: the strain changes"], "method": "Plane-wave PAW DFT in our DFT code, with static nuclei, in a neutral periodic cell of 48 formula units, Mg32Zn16O48. Structures were searched with the learned potential PET-MAD, which also proposed the steps, and relaxed on r²SCAN+rVV10's forces at the k-point (¼, ¼, ¼). Values in r²SCAN, PBEsol and LDA are each relaxed again in that functional, on its own lattice, and HSE06's are single points on the r²SCAN+rVV10 structures. Energies, gaps and charges are taken on four k-points that include Γ, after a search for lower electronic states, which also tries spin in the main method, and in the others if the gap is narrow. A gap is between the last filled and the first empty level there, a defect's included. The smooth cutoff is centred at 570 eV, or 510 eV in HSE06. The film is a bulk cell with no surfaces, whose plane is held at this strain from the same composition's stress-free wurtzite phase (positive is tensile). Its height is free. The cations are in one fixed quasi-random arrangement. Coordinations are Hoppe's effective ones, with their weighted bond lengths. The layered structure is the wurtzite's own cell, relaxed with each column's mean buckling held at zero, so it needn't be a minimum. Two cells' levels are lined up by the mean electrostatic potential at their O atoms. There is no vibrational, surface or interface energy.", "known_errors": ["The checks against measurements give mean differences, for r²SCAN+rVV10 unless another method is named. Our marks were set beforehand. A value's is in brackets, and changes between compositions or stresses have to be within 50% of their size, with 80% going the right way.", "The lattice constant a, against AlScN and GaScN films: 0.8% off on 13 values (mark 1%); the changes are 31% off; 9 of 9 go the right way. This met our marks.", "The ratio c/a, against AlScN, AlBN, GaScN and ZnMgO films: 0.9% off on 20 values (mark 1.5%); the changes are 33% off; 12 of 12 go the right way. This met our marks.", "The HSE06 gap, against AlScN, AlBN, AlYN and ZnMgO films: 12% off on 13 values (mark 10%); the changes are 39% off; 7 of 8 go the right way. This missed our marks.", "The dopant's share past which rock salt is lower than wurtzite, against where it first appears in films: 33% off on 4 values (mark 25%). This missed our marks. It's 49% against 35 to 40% in AlScN, 37% against 58% in ZnMgO, and 19% against 30% in AlCrN.", "Other dopants weren't checked, nor the effects of vacancies or strain.", "VASP's r²SCAN+rVV10 differs by 1% on 7 energies (of 339 meV per formula unit on average).", "In undoped crystals, on 33 energies (of 350 meV per formula unit on average), the differences from the RPA are 3% for r²SCAN+rVV10, 5% for r²SCAN, 9% for PBEsol, 6% for LDA and 4% for HSE06.", "A doped cell's stress-free phases are searched twice, the second time harder. So a lower form may remain.", "Another quasi-random arrangement of the dopants changed 36 energies between phases by 5% on average, and 27 meV per formula unit at most."], "energy_over_the_wurtzite_phase_meV_per_formula_unit": {"layered hexagonal (held flat)": {"r²SCAN+rVV10": 78.5, "r²SCAN": 88.8, "PBEsol": 83.5, "LDA": 78.7, "HSE06": 113.2, "methods_agree_on_the_sign": "yes"}}, "lowest_of_these": {"r²SCAN+rVV10": "wurtzite", "r²SCAN": "wurtzite", "PBEsol": "wurtzite", "LDA": "wurtzite", "HSE06": "wurtzite"}, "changes": {"from": "ZnO with Mg on 66.7% of the cation sites, as a (0001) film at 0% biaxial strain", "the layered hexagonal (held flat) phase's energy over the wurtzite phase's, in meV per formula unit": {"r²SCAN+rVV10": -56.3, "r²SCAN": -55.5, "PBEsol": -52.6, "LDA": -56.6, "HSE06": -56.5, "methods_agree_on_the_sign": "yes"}, "the wurtzite phase's gap, in eV": {"r²SCAN+rVV10": -0.04, "r²SCAN": -0.05, "PBEsol": -0.05, "LDA": -0.05, "HSE06": -0.06, "methods_agree_on_the_sign": "yes"}, "the wurtzite phase's last filled and first empty levels, in eV": {"HSE06": [0.03, -0.03]}}, "phases": {"wurtzite": {"search": "PET-MAD relaxed 17 starts, of which 17 kept this phase, and r²SCAN+rVV10 refined 1.", "r²SCAN+rVV10": {"a_A": 3.29, "c_A": 5.032, "c_over_a": 1.529, "mean_u": 0.3948, "least_and_most_buckling_of_a_column_A": [0.52, 0.54], "volume_per_cation_site_A3": 23.58, "by_element": {"Mg": {"coordination": 4.0, "bond_A": 1.972, "bader_charge_e": 1.73}, "Zn": {"coordination": 4.0, "bond_A": 1.982, "bader_charge_e": 1.27}, "O": {"coordination": 4.0, "bond_A": 1.975, "bader_charge_e": -1.58}}, "mean_stress_in_the_plane_GPa": 1.7}, "r²SCAN": {"a_A": 3.296, "c_A": 5.055}, "PBEsol": {"a_A": 3.3, "c_A": 5.055}, "LDA": {"a_A": 3.261, "c_A": 4.988}, "gap_eV": {"r²SCAN+rVV10": 2.88, "r²SCAN": 2.91, "PBEsol": 2.24, "LDA": 2.39, "HSE06": 4.07}}, "layered hexagonal (held flat)": {"r²SCAN+rVV10": {"a_A": 3.29, "c_A": 4.445, "c_over_a": 1.351, "mean_u": 0.5, "least_and_most_buckling_of_a_column_A": [0.0, 0.0], "volume_per_cation_site_A3": 20.83, "by_element": {"Mg": {"coordination": 4.2, "bond_A": 1.949, "bader_charge_e": 1.74}, "Zn": {"coordination": 3.8, "bond_A": 1.938, "bader_charge_e": 1.29}, "O": {"coordination": 4.0, "bond_A": 1.946, "bader_charge_e": -1.59}}, "mean_stress_in_the_plane_GPa": -18.4}, "r²SCAN": {"a_A": 3.296, "c_A": 4.463}, "PBEsol": {"a_A": 3.3, "c_A": 4.48}, "LDA": {"a_A": 3.261, "c_A": 4.408}, "gap_eV": {"r²SCAN+rVV10": 3.0, "r²SCAN": 3.04, "PBEsol": 2.36, "LDA": 2.51, "HSE06": 4.25}, "last_filled_and_first_empty_levels'_shifts_from_the_wurtzite_phase_eV": {"HSE06": [0.44, 0.63]}}}, "r²SCAN+rVV10_structure_of_the_wurtzite_phase": {"cell_A": [[9.87, 0.0, 0.0], [0.0, 11.396, 0.0], [0.0, 0.0, 10.063]], "fractional_positions": {"Mg": "0.9986 0.9995 0.0007; 0.9994 0.1676 0.2496; 0.1669 0.4168 0.2472; 0.0003 0.0007 0.5003; 0.9992 0.1688 0.7492; 0.9997 0.5003 0.9982; 0.1662 0.7496 0.0001; 0.1657 0.9159 0.2508; 0.9994 0.4980 0.5007; 0.1657 0.7500 0.4997; 0.1656 0.9174 0.7509; 0.3337 0.9994 0.0008; 0.5006 0.2507 0.9987; 0.3346 0.1677 0.2500; 0.5000 0.4152 0.2504; 0.3325 0.0009 0.5001; 0.3328 0.1667 0.7493; 0.5021 0.4174 0.7502; 0.3347 0.5007 0.0006; 0.4986 0.7511 0.9998; 0.3333 0.6661 0.2518; 0.3325 0.4985 0.5006; 0.5020 0.7489 0.5004; 0.3325 0.6658 0.7504; 0.4992 0.9171 0.7485; 0.6674 0.9974 0.9979; 0.6661 0.1658 0.2480; 0.8335 0.4164 0.2471; 0.8354 0.7505 0.9967; 0.6683 0.6685 0.2480; 0.6688 0.4996 0.4980; 0.8345 0.9176 0.7473", "Zn": "0.1674 0.2490 0.0007; 0.1663 0.2528 0.4993; 0.1683 0.4158 0.7525; 0.9997 0.6663 0.2500; 0.0012 0.6662 0.7499; 0.5008 0.2506 0.5022; 0.5004 0.9165 0.2517; 0.8332 0.2492 0.0006; 0.6659 0.0010 0.5013; 0.8325 0.2517 0.4991; 0.6672 0.1673 0.7511; 0.8313 0.4177 0.7521; 0.6648 0.5001 0.0029; 0.8331 0.9160 0.2518; 0.8321 0.7475 0.5005; 0.6660 0.6657 0.7523", "O": "0.0001 0.0007 0.1979; 0.1669 0.2494 0.1986; 0.9997 0.1668 0.4468; 0.1662 0.4184 0.4439; 0.0004 0.0019 0.6970; 0.1667 0.2501 0.6973; 0.0000 0.1660 0.9462; 0.1675 0.4172 0.9508; 0.0000 0.4993 0.1949; 0.1677 0.7498 0.1975; 0.9999 0.6651 0.4484; 0.1662 0.9168 0.4476; 0.0004 0.4986 0.6978; 0.1675 0.7509 0.6968; 0.0010 0.6661 0.9473; 0.1661 0.9167 0.9485; 0.3324 0.0004 0.1984; 0.5003 0.2499 0.1949; 0.3337 0.1672 0.4473; 0.5004 0.4173 0.4478; 0.3322 0.0002 0.6971; 0.4998 0.2506 0.7006; 0.3346 0.1659 0.9464; 0.4996 0.4168 0.9464; 0.3345 0.4999 0.1976; 0.4995 0.7495 0.1972; 0.3335 0.6662 0.4490; 0.4991 0.9163 0.4509; 0.3347 0.4996 0.6976; 0.4992 0.7497 0.6975; 0.3329 0.6667 0.9473; 0.4994 0.9166 0.9449; 0.6668 0.9992 0.1950; 0.8329 0.2496 0.1981; 0.6662 0.1667 0.4446; 0.8340 0.4172 0.4435; 0.6666 0.0002 0.6996; 0.8326 0.2513 0.6970; 0.6663 0.1652 0.9500; 0.8323 0.4170 0.9499; 0.6660 0.5005 0.2012; 0.8343 0.7506 0.1935; 0.6664 0.6659 0.4441; 0.8334 0.9162 0.4507; 0.6667 0.5005 0.6942; 0.8330 0.7498 0.6995; 0.6663 0.6674 0.9510; 0.8341 0.9163 0.9435"}}, "run_times": ["one phase's search with PET-MAD, and its r²SCAN+rVV10 relaxations in our DFT code (96 atoms): 117 s on 4 vCPUs (AMD EPYC).", "one phase's search with PET-MAD, and its r²SCAN+rVV10 relaxations in our DFT code (96 atoms): 112 s on 8 vCPUs (AMD EPYC).", "one phase's r²SCAN+rVV10 relaxations in our DFT code as a clamped film, with starts and steps from PET-MAD (96 atoms): 79 s on 8 vCPUs (Intel Xeon).", "one route's r²SCAN+rVV10 relaxations and elastic bands in our DFT code, with starts and steps from PET-MAD (96 atoms): 1,463 s on 8 vCPUs (Intel Xeon).", "r²SCAN+rVV10 single points in our DFT code, with a search for lower electronic states and Bader charges (96 atoms): 779 s on 8 vCPUs (Intel Xeon).", "the phases, bands and saddle relaxed again in r²SCAN, in our DFT code, with steps from PET-MAD (96 atoms): 681 s on 8 vCPUs (Intel Xeon).", "r²SCAN single points in our DFT code, with a search for lower electronic states (96 atoms): 78 s on 8 vCPUs (AMD EPYC).", "the phases, bands and saddle relaxed again in PBEsol, in our DFT code, with steps from PET-MAD (96 atoms): 515 s on 8 vCPUs (Intel Xeon).", "PBEsol single points in our DFT code, with a search for lower electronic states (96 atoms): 245 s on 8 vCPUs (Intel Xeon).", "the phases, bands and saddle relaxed again in LDA, in our DFT code, with steps from PET-MAD (96 atoms): 491 s on 8 vCPUs (Intel Xeon).", "LDA single points in our DFT code, with a search for lower electronic states (96 atoms): 63 s on 8 vCPUs (Intel Xeon).", "HSE06 single points in our DFT code, with a search for lower electronic states (96 atoms): 903 s on 16 vCPUs (Intel Xeon)."]}